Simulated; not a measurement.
{"formula": "CaIn2O4", "space_group": "Fd-3m", "property": "point defect", "of": {"defect": "F on O's site"}, "method": {"name": "HSE06 supercell at one k-point, with the atoms held where r²SCAN left them after a search in PBEsol, and corrected for its size", "program": "VASP 6.6.1, with our DFT code for the band gap and the permittivities, and pydefect 0.10.1 for the correction", "known_error": "Twenty donors' levels were 0.13 eV from measured ones on average, but the eight deeper than 0.1 eV were 0.3 off and the worst 1.2."}, "notes": ["Charges from +1 to −1 were calculated, in a supercell of 84 atoms whose images lie 11.4 Å apart. There, at one mean-value k-point, away from Γ, VASP relaxed ten defect structures with PBEsol, and then, with r²SCAN, the best at each charge that the defect held. A relaxation stops, often at its first step in the second functional, once it is predicted to gain under 4 meV more in the first or 8 meV in the second, and that gain is counted. One that runs out of steps may have up to 50 meV left. The size correction (after Kumagai and Oba) uses a static permittivity of 9.3.", "Only the nearest neighbours are listed, so longer bonds may be left out.", "The remaining notes are on the crystal's structure and ground state.", "The gap in r²SCAN is typically 20 to 30% too narrow, by our tests."], "caution": "Some of these results are doubtful; see the notes after them.", "structure": {"origin_choice": 2, "cell": {"a": 9.28}, "sites": [["Ca", "8a", 0.125, 0.125, 0.125], ["In", "16d", 0.5, 0.5, 0.5], ["O", "32e", 0.264, 0.264, 0.264]], "relaxed_in": "r²SCAN", "starting_structure": "a calculated one from the Materials Project"}, "values": {"host_band_gap_eV": 3.56, "stable_charges": [1, 0], "transition_levels": [{"charges": "+1/0", "above_valence_band_eV": 3.51, "below_conduction_band_eV": 0.05, "kind": "shallow donor"}]}, "ground_state": {"method": "r²SCAN", "program": "our DFT code", "energy_above_hull_meV_per_atom": 16, "magnetic_order": "none"}, "notes_on_the_results": {"notes": ["VASP then ran HSE06 on two of the defect's structures and on the perfect cell, with the atoms held. Those are the states that were stable in r²SCAN or might become so, and the hybrid hasn't tested any other charge. The valence-band top is the perfect cell's highest level, moved by r²SCAN's step from its k-point to the true top, and the gap of 3.6 eV is HSE06's by our DFT code.", "As the Fermi level rises through the gap, the defect's charge goes from +1 to 0. (+1/0) is shallow: no deeper state of its electron was found, and a hydrogen-like model with a calculated band mass of 0.32 free-electron masses binds it by roughly 0.05 eV. No negative state was found to be stable in the gap.", "Counting from the valence-band top, the study from r²SCAN's energies, in the same gap, has (+1/0) shallow, about 0.05 eV from the conduction-band bottom by a hydrogen-like model.", "At a charge of +1, it has 1 Ca at 2.27 Å and 3 In at 2.35 Å, where O had 3 In at 2.20 Å and 1 Ca at 2.23 Å.", "In HSE06 some of the charge is in a band at a charge of 0, so that state is left out.", "At a charge of −1 the extra electrons spread widely from each of the search's usual starting structures that settled in PBEsol, whose conduction band lies too low. So three distorted starting structures were relaxed again at a k-point where that band lies 0.87 eV higher. The lowest structure that kept those electrons localised was relaxed in r²SCAN at the usual k-point, and kept them there too.", "These further numbers aren't settled. A state at a charge of 0 isn't counted, since some of the charge is in a band. If it is counted, then by HSE06's own states, at +1 and 0, (+1/0) lies 0.32 eV inside the conduction band. The energy of so spread an electron depends on the cell. At its one k-point, the perfect crystal's lowest empty level lies 0.72 eV above the conduction-band bottom, and the electron gains up to 0.11 eV by exchange with itself.", "A shallow level's depth isn't the hybrid's own, since the model takes its mass and permittivity from the study in r²SCAN. HSE06 often makes so wide a gap too narrow, by a few tenths of an eV or, in the widest, by over 2 eV, so levels may lie further from one edge or both than is given, and one just inside the true gap may be missed.", "The remaining notes are on the crystal's structure and ground state.", "The crystal lies 16 meV per atom above another structure of this formula, one built by analogy with a form of SrIn₂O₄, in space group Pnma."]}, "run_times": {"this_property": ["Our DFT code, r²SCAN single point (14 atoms, 4×4×4 k-mesh): 6 s on 4 vCPUs (Intel Xeon).", "Our DFT code, HSE06 single point with band energies (14 atoms, 4×4×4 k-mesh, bands at 1 k-point): 21 s on 16 vCPUs (Intel Xeon).", "Our DFT code, r²SCAN single point with band energies (14 atoms, 5×5×5 k-mesh, bands at 4 k-points): 4 s on 4 vCPUs (Intel Xeon 6975P-C).", "Our DFT code, r²SCAN DFPT Γ-point phonons, permittivity and Born charges with their ground state (14 atoms, 4×4×4 k-mesh, further k-points of its own for the field's response): 55 s on 4 vCPUs (Intel Xeon 6975P-C).", "pydefect, finite-size charge corrections, 12 runs: 2 to 3 s each on 4 vCPUs (AMD EPYC), summing to 32 s.", "Its runs, timed or not, include those on the perfect crystal, and the semilocal search for the defect's structures."]}}